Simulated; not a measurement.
{"formula": "LaYCoCu", "space_group": "Amm2", "property": "magnetic moments under pressure", "method": {"name": "r²SCAN, from cells of slightly less and more volume with the shape and atoms relaxed, at 0 K", "program": "dft", "known_error": "In our tests of r²SCAN on three strongly magnetic metals, the net moment's fall with pressure was within 12% of the measured one in two of them, but three times too small in YFe₂, and in 29 crystals whose d ln m/d ln V was 1 or more, another meta-GGA found no magnetic order in half, and typically differed by a factor of two in the rest."}, "notes": ["The remaining notes are on the crystal's structure and ground state.", "r²SCAN puts the magnetic metals Cr, Fe and Co too low in energy beside many of their compounds, so one that has been made can seem unstable, most of all where that element is among its competing phases.", "r²SCAN can give a metal moments that are too large, or that the real one lacks, and can choose the wrong order."], "structure": {"cell": {"a": 4.461, "b": 3.806, "c": 10.642}, "sites": [["La", "2a", 0, 0, 0], ["Y", "2b", 0.5, 0, 0.2762], ["Co", "2b", 0.5, 0, 0.5752], ["Cu", "2a", 0, 0, 0.7101]], "relaxed_in": "r²SCAN", "starting_structure": "a calculated one from the Alexandria database"}, "values": {"log_moment_slope_with_log_volume": 1.58, "hydrostatic_bulk_modulus_GPa": 53.5}, "ground_state": {"method": "r²SCAN", "program": "dft", "energy_above_hull_meV_per_atom": 100, "magnetic_order": "ferromagnetic"}, "notes_on_the_results": {"notes": ["With 2% less and more volume (steps of 0.02 in ln V), and the shape and atoms relaxed, in the same magnetic order, the pressure changes by +1.11 and −1.03 GPa, which is a bulk modulus of 53.5 GPa. Each 1% of volume changes a by 0.23%, b by 0.42% and c by 0.35%.", "The integral of the spin density's size, which is 0.61 μB per atom, changes by −3.25% when squeezed and by +3.06% when stretched, so d ln m/d ln V is 1.58. The net moment changes by −0.010 and +0.010 μB per formula unit."]}, "run_times": {"this_property": ["r²SCAN relaxation in a fixed cell, 8 runs (4 atoms, 2,352 k-points, spin-polarised): from 36 s (2 steps) to 1.8 min (3 steps) on 16 vCPUs, summing to 9.7 min."]}}